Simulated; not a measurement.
{"series": "AlN with n Zn on cation sites and n Ti on cation sites, in a cell of 48 formula units, as a film at -2% strain", "what_changes": "the number n", "about": "These values are gathered from the members' own records, and the series may have further members that aren't given here. A pair of members is compared in the methods that have both. The methods disagree on it if two put it in opposite orders, each by more than any stated margin, and it's otherwise too close to tell if one is within that margin. Signs are counted likewise. A percentage is null where the mean size is within the margin. Agreement between methods doesn't show that they're right.", "quantities": [{"quantity": "the wurtzite phase's gap, in eV", "methods_and_checks": ["DFT, from structures that the learned potential PET-MAD proposed. Each semilocal functional has its own relaxations, and any other method is a single point on those of r²SCAN+rVV10. A film is a bulk cell, strained from its own composition's stress-free wurtzite phase. The gap counts a defect's level. The nearest checks against measurements follow. The HSE06 gap, against AlScN, AlBN, AlYN and ZnMgO films: 12% off on 13 values (mark 10%); the changes are 39% off; 7 of 8 go the right way. This missed our marks."], "members": [{"member": "n = 0 (Al48N48)", "r²SCAN+rVV10": 5.27, "r²SCAN": 5.27, "PBEsol": 4.45, "LDA": 4.77, "HSE06": 6.02, "G₀W₀@r²SCAN": 6.83}, {"member": "n = 4 (Al40Zn4Ti4N48)", "r²SCAN+rVV10": 2.07, "r²SCAN": 2.07, "PBEsol": 1.8, "LDA": 1.78, "HSE06": 3.02}, {"member": "n = 8 (Al32Zn8Ti8N48)", "r²SCAN+rVV10": 1.44, "r²SCAN": 1.46, "PBEsol": 1.22, "LDA": 1.19, "HSE06": 2.35}], "agreement": {"margin": 0.03, "all methods": {"on_each_member's_sign": {"agree": 3, "disagree": 0}, "on_each_pair's_order": {"agree": 3, "disagree": 0}}, "r²SCAN against r²SCAN+rVV10": {"on_each_member's_sign": {"agree": 3, "disagree": 0}, "on_each_pair's_order": {"agree": 3, "disagree": 0}, "mean_difference": 0.00667, "mean_absolute_difference_as_percent_of_the_mean_size": 0.2, "mean_absolute_difference_in_changes_between_members_as_percent_of_their_mean_size": 0.5}, "PBEsol against r²SCAN+rVV10": {"on_each_member's_sign": {"agree": 3, "disagree": 0}, "on_each_pair's_order": {"agree": 3, "disagree": 0}, "mean_difference": -0.437, "mean_absolute_difference_as_percent_of_the_mean_size": 14.9, "mean_absolute_difference_in_changes_between_members_as_percent_of_their_mean_size": 15.7}, "LDA against r²SCAN+rVV10": {"on_each_member's_sign": {"agree": 3, "disagree": 0}, "on_each_pair's_order": {"agree": 3, "disagree": 0}, "mean_difference": -0.347, "mean_absolute_difference_as_percent_of_the_mean_size": 11.8, "mean_absolute_difference_in_changes_between_members_as_percent_of_their_mean_size": 6.5}, "HSE06 against r²SCAN+rVV10": {"on_each_member's_sign": {"agree": 3, "disagree": 0}, "on_each_pair's_order": {"agree": 3, "disagree": 0}, "mean_difference": 0.87, "mean_absolute_difference_as_percent_of_the_mean_size": 29.7, "mean_absolute_difference_in_changes_between_members_as_percent_of_their_mean_size": 5.2}}}, {"quantity": "the barrier to uniform reversal by the layered hexagonal structure, in meV per formula unit", "methods_and_checks": ["DFT, from structures that the learned potential PET-MAD proposed. Each semilocal functional has its own relaxations, and any other method is a single point on those of r²SCAN+rVV10. A film is a bulk cell, strained from its own composition's stress-free wurtzite phase. A barrier is its top over the starting state, so it leaves out the larger climb from any lower structure on the way. Barriers have no measured values. The nearest checks against measurements follow, for r²SCAN+rVV10. The steepest slope of a uniform reversal's energy against its polarisation, in stress-free cells, against alloy films' coercive fields: 4.0 times as large on 9 values (mark 50%). This missed our marks. In clamped AlScN it's 6 times. Films switch by nuclei and moving walls. That slope's relative changes, against those of coercive fields: the changes are 39% off; 12 of 14 go the right way. This met our marks."], "members": [{"member": "n = 0 (Al48N48)", "r²SCAN+rVV10": 609.6, "r²SCAN": 611.4, "PBEsol": 567.5, "LDA": 583.8, "HSE06": 603.5, "RPA@r²SCAN": 605.1}, {"member": "n = 4 (Al40Zn4Ti4N48)", "r²SCAN+rVV10": 511.2, "r²SCAN": 513.4, "PBEsol": 470.7, "LDA": 483.5, "HSE06": 507.2}, {"member": "n = 8 (Al32Zn8Ti8N48)", "r²SCAN+rVV10": 480.9, "r²SCAN": 483.3, "PBEsol": 443.2, "LDA": 454.1, "HSE06": 481.7}], "agreement": {"margin": 2.0, "all methods": {"on_each_member's_sign": {"agree": 3, "disagree": 0}, "on_each_pair's_order": {"agree": 3, "disagree": 0}}, "r²SCAN against r²SCAN+rVV10": {"on_each_member's_sign": {"agree": 3, "disagree": 0}, "on_each_pair's_order": {"agree": 3, "disagree": 0}, "mean_difference": 2.13, "mean_absolute_difference_as_percent_of_the_mean_size": 0.4, "mean_absolute_difference_in_changes_between_members_as_percent_of_their_mean_size": 0.5}, "PBEsol against r²SCAN+rVV10": {"on_each_member's_sign": {"agree": 3, "disagree": 0}, "on_each_pair's_order": {"agree": 3, "disagree": 0}, "mean_difference": -40.1, "mean_absolute_difference_as_percent_of_the_mean_size": 7.5, "mean_absolute_difference_in_changes_between_members_as_percent_of_their_mean_size": 3.4}, "LDA against r²SCAN+rVV10": {"on_each_member's_sign": {"agree": 3, "disagree": 0}, "on_each_pair's_order": {"agree": 3, "disagree": 0}, "mean_difference": -26.8, "mean_absolute_difference_as_percent_of_the_mean_size": 5.0, "mean_absolute_difference_in_changes_between_members_as_percent_of_their_mean_size": 1.5}, "HSE06 against r²SCAN+rVV10": {"on_each_member's_sign": {"agree": 3, "disagree": 0}, "on_each_pair's_order": {"agree": 3, "disagree": 0}, "mean_difference": -3.1, "mean_absolute_difference_as_percent_of_the_mean_size": 0.7, "mean_absolute_difference_in_changes_between_members_as_percent_of_their_mean_size": 5.4}}}, {"quantity": "the barrier on the lowest free path found, in meV per formula unit", "methods_and_checks": ["DFT, from structures that the learned potential PET-MAD proposed. Each semilocal functional has its own relaxations, and any other method is a single point on those of r²SCAN+rVV10. A film is a bulk cell, strained from its own composition's stress-free wurtzite phase. A barrier is its top over the starting state, so it leaves out the larger climb from any lower structure on the way. On a free path the rows of atoms needn't reverse in step, so its barrier depends on the cell's size. The main method is r²SCAN+rVV10. The other methods have only the saddle that is highest in the main one. Barriers have no measured values. The nearest checks against measurements follow, for r²SCAN+rVV10. The steepest slope of a uniform reversal's energy against its polarisation, in stress-free cells, against alloy films' coercive fields: 4.0 times as large on 9 values (mark 50%). This missed our marks. In clamped AlScN it's 6 times. Films switch by nuclei and moving walls. That slope's relative changes, against those of coercive fields: the changes are 39% off; 12 of 14 go the right way. This met our marks."], "members": [{"member": "n = 0 (Al48N48)", "r²SCAN+rVV10": 106.1, "r²SCAN": 101.7, "PBEsol": 104.1, "LDA": 108.2, "HSE06": 102.7}, {"member": "n = 4 (Al40Zn4Ti4N48)", "r²SCAN+rVV10": 89.7, "r²SCAN": 84.9, "PBEsol": 88.5, "LDA": 92.8, "HSE06": 85.3}, {"member": "n = 8 (Al32Zn8Ti8N48)", "r²SCAN+rVV10": 92.2, "r²SCAN": 87.5, "PBEsol": 90.0, "LDA": 95.0, "HSE06": 87.3}], "agreement": {"margin": 2.0, "all methods": {"on_each_member's_sign": {"agree": 3, "disagree": 0}, "on_each_pair's_order": {"agree": 2, "disagree": 0, "too_close_to_tell": 1}}, "r²SCAN against r²SCAN+rVV10": {"on_each_member's_sign": {"agree": 3, "disagree": 0}, "on_each_pair's_order": {"agree": 3, "disagree": 0}, "mean_difference": -4.63, "mean_absolute_difference_as_percent_of_the_mean_size": 4.8, "mean_absolute_difference_in_changes_between_members_as_percent_of_their_mean_size": 2.4}, "PBEsol against r²SCAN+rVV10": {"on_each_member's_sign": {"agree": 3, "disagree": 0}, "on_each_pair's_order": {"agree": 2, "disagree": 0, "too_close_to_tell": 1}, "mean_difference": -1.8, "mean_absolute_difference_as_percent_of_the_mean_size": 1.9, "mean_absolute_difference_in_changes_between_members_as_percent_of_their_mean_size": 6.1}, "LDA against r²SCAN+rVV10": {"on_each_member's_sign": {"agree": 3, "disagree": 0}, "on_each_pair's_order": {"agree": 3, "disagree": 0}, "mean_difference": 2.67, "mean_absolute_difference_as_percent_of_the_mean_size": 2.8, "mean_absolute_difference_in_changes_between_members_as_percent_of_their_mean_size": 6.1}, "HSE06 against r²SCAN+rVV10": {"on_each_member's_sign": {"agree": 3, "disagree": 0}, "on_each_pair's_order": {"agree": 2, "disagree": 0, "too_close_to_tell": 1}, "mean_difference": -4.23, "mean_absolute_difference_as_percent_of_the_mean_size": 4.4, "mean_absolute_difference_in_changes_between_members_as_percent_of_their_mean_size": 9.1}}}, {"quantity": "the polarisation that reverses by the layered hexagonal structure, in μC/cm²", "methods_and_checks": ["DFT, from structures that the learned potential PET-MAD proposed. Each semilocal functional has its own relaxations, and any other method is a single point on those of r²SCAN+rVV10. A film is a bulk cell, strained from its own composition's stress-free wurtzite phase. The nearest checks against measurements follow, for r²SCAN+rVV10. The polarisation, against the remanent one of AlScN, AlBN, AlYN, AlGdN, GaScN and ZnMgO films: 7% off on 15 values (mark 10%); the changes are 37% off; 6 of 6 go the right way. This met our marks."], "members": [{"member": "n = 0 (Al48N48)", "r²SCAN+rVV10": 144.7, "r²SCAN": 144.4, "PBEsol": 143.8, "LDA": 146.3}, {"member": "n = 4 (Al40Zn4Ti4N48)", "r²SCAN+rVV10": 140.8, "r²SCAN": 140.4, "PBEsol": 140.0, "LDA": 142.4}, {"member": "n = 8 (Al32Zn8Ti8N48)", "r²SCAN+rVV10": 138.8, "r²SCAN": 138.4, "PBEsol": 138.3, "LDA": 140.6}], "agreement": {"margin": 0.3, "all methods": {"on_each_member's_sign": {"agree": 3, "disagree": 0}, "on_each_pair's_order": {"agree": 3, "disagree": 0}}, "r²SCAN against r²SCAN+rVV10": {"on_each_member's_sign": {"agree": 3, "disagree": 0}, "on_each_pair's_order": {"agree": 3, "disagree": 0}, "mean_difference": -0.367, "mean_absolute_difference_as_percent_of_the_mean_size": 0.3, "mean_absolute_difference_in_changes_between_members_as_percent_of_their_mean_size": 1.7}, "PBEsol against r²SCAN+rVV10": {"on_each_member's_sign": {"agree": 3, "disagree": 0}, "on_each_pair's_order": {"agree": 3, "disagree": 0}, "mean_difference": -0.733, "mean_absolute_difference_as_percent_of_the_mean_size": 0.5, "mean_absolute_difference_in_changes_between_members_as_percent_of_their_mean_size": 6.8}, "LDA against r²SCAN+rVV10": {"on_each_member's_sign": {"agree": 3, "disagree": 0}, "on_each_pair's_order": {"agree": 3, "disagree": 0}, "mean_difference": 1.67, "mean_absolute_difference_as_percent_of_the_mean_size": 1.2, "mean_absolute_difference_in_changes_between_members_as_percent_of_their_mean_size": 3.4}}}]}